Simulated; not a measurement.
{"formula": "BaCuOsO5", "space_group": "C2/c", "property": "magnetic ground state among collinear orders", "method": {"name": "r²SCAN+U (U = 3 eV on Cu)", "program": "dft", "known_error": "It can choose the wrong order, or give one to a crystal that really has none, and on three antiferromagnets of divalent Cu in our tests, r²SCAN with a U made the strongest coupling 1.3 to 1.9 times the measured one. Its competing phases and elements may have used any of our builds. Put on one zero, their energies agreed within 0.13 meV per atom in nine of ten, but about one magnetic run in fifty ended in another state."}, "notes": ["The moments are spins alone, and a site's is that within a sphere whose radius is about 0.4 of its atom's shortest bond.", "A label such as O2 counts that element's sites, in the structure's order.", "The values with spin–orbit coupling rest on a further run, with no atom moved and the spins started along c. All the others leave it out."], "caution": "Some of these results are doubtful; see the notes after them.", "values": {"magnetic_order": "antiferromagnetic", "kind_of_order_is_decided_in_this_method": true, "net_moment_μB_per_formula_unit": 0.0, "site_moments_μB": {"Os": [0.29, -0.29], "O2": [0.05, -0.05], "O3": [0.1, -0.1]}, "with_spin_orbit": {"sizes_of_spin_moments_μB": {"Os": 0.21}}, "without_it_on_the_same_k_points": {"sizes_of_spin_moments_μB": {"Os": 0.3}}, "list_of_orders": [{"order": "the ground state's order (spins opposed in none of the Os–Os pairs at 3.66 Å and all at 5.80 Å)", "energy_meV_per_magnetic_atom": -15.6}, {"order": "spins opposed in none of the Os–Os pairs at 3.66 Å and half at 5.80 Å", "energy_meV_per_magnetic_atom": -10.2}, {"order": "spins opposed in half of the Os–Os pairs at 3.66 Å and half at 5.80 Å", "energy_meV_per_magnetic_atom": -5.1}, {"order": "parallel spins", "energy_meV_per_magnetic_atom": 0}, {"order": "spins opposed in all of the Os–Os pairs at 3.66 Å and none at 5.80 Å (0.2 μB on Os)", "energy_meV_per_magnetic_atom": 3.3}]}, "structure": {"cell": {"a": 6.621, "b": 9.526, "c": 7.311, "beta": 107.98}, "sites": [["Ba", "4e", 0, 0.3395, 0.25], ["Cu", "4e", 0, 0.6859, 0.25], ["Os", "4a", 0, 0, 0], ["O", "4e", 0, 0.0527, 0.25], ["O", "8f", 0.0888, 0.1815, 0.585], ["O", "8f", 0.2144, 0.4395, 0.9371]], "relaxed_in": "r²SCAN+U (U = 3 eV on Cu)", "starting_structure": "a calculated one from the Alexandria database"}, "ground_state": {"method": "r²SCAN+U", "program": "dft", "energy_above_hull_meV_per_atom": 51}, "notes_on_the_results": {"notes": ["By their coarse meshes of k-points, the list's energies can be several meV off.", "Spins are parallel out to 3.66 Å, and opposed in all of the Os–Os pairs at 5.80 Å and in all at 6.29 Å. The spins form alternating (010) layers, 4.8 Å apart. The pairs that O bridges at over 140° are Os–O–Os at 3.66 Å (149°), all parallel.", "This is the lowest state found from ten collinear starts. The list's distances and energies, per Os, are from rougher runs with fewer k-points, on the structure relaxed from parallel spins. With the two compared states relaxed and with the full k-points, this state lies 16.5 meV per Os below parallel spins. The list leaves out further states, from +0.4 up.", "The crystal comes out as a metal with its U, which suits insulators: a U favours moments, and an order of charges or orbitals that would open a gap can be missed.", "Spin–orbit coupling takes the ground state's density of states at the Fermi level from 0.22 to 0.34 per eV per atom."]}}